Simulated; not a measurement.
{"series": "Pd in place of Au at the dislocations of Au", "what_changes": "the dislocation", "about": "These values are gathered from the members' own records, and the series may have further members that aren't given here. A pair of members is compared in the methods that have both. The methods disagree on it if two put it in opposite orders, each by more than any stated margin, and it's otherwise too close to tell if one is within that margin. Signs are counted likewise. A percentage is null where the mean size is within the margin. Agreement between methods doesn't show that they're right.", "quantities": [{"quantity": "the binding energy at the best place found, in eV (positive for attraction)", "methods_and_checks": ["Plane-wave PAW DFT, on periodic arrays of dislocations 1 to 4 nm apart. PBEsol relaxed the structures, or RPBE those of Fe, Co and Ni, and the other methods are single points. This kind of calculation narrowly missed its check against measurements. r²SCAN gave 9 of 13 bindings within a factor of 1.5 (median error 18%), while H in Al, N in Fe, O in Ta and Ag in Al were 36 to 70% too weak. Differences between like cases had 13 of 16 signs right, but a median error of 53%, where 50% was allowed. That covers only the hosts Al, Fe, Ni, Cu, Ag, Ta and W."], "members": [{"member": "1/2⟨110⟩ 60° dislocation", "note": "Its record lists doubts.", "PBEsol": 0.02, "r²SCAN": 0.02, "RPBE": 0.02}, {"member": "1/2⟨110⟩ edge dislocation", "note": "Its record lists doubts.", "PBEsol": 0.02, "r²SCAN": 0.0, "RPBE": 0.0}], "agreement": {"margin": 0.03, "all methods": {"on_each_member's_sign": {"agree": 0, "disagree": 0, "too_close_to_tell": 2}, "on_each_pair's_order": {"agree": 0, "disagree": 0, "too_close_to_tell": 1}}, "r²SCAN against PBEsol": {"on_each_member's_sign": {"agree": 0, "disagree": 0, "too_close_to_tell": 2}, "on_each_pair's_order": {"agree": 0, "disagree": 0, "too_close_to_tell": 1}, "mean_difference": -0.01, "mean_absolute_difference_as_percent_of_the_mean_size": null, "mean_absolute_difference_in_changes_between_members_as_percent_of_their_mean_size": null}, "RPBE against PBEsol": {"on_each_member's_sign": {"agree": 0, "disagree": 0, "too_close_to_tell": 2}, "on_each_pair's_order": {"agree": 0, "disagree": 0, "too_close_to_tell": 1}, "mean_difference": -0.01, "mean_absolute_difference_as_percent_of_the_mean_size": null, "mean_absolute_difference_in_changes_between_members_as_percent_of_their_mean_size": null}}}]}